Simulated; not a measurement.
{"material": "amorphous SiO₂/largely crystalline HfO₂ with an oxide layer of 75% Li and 25% Na", "family": "dipole layers between amorphous silica and largely crystalline hafnia", "design": {"dopant": "Li", "codopant": "Na", "share": 25}, "added_cations_1e14_per_cm2": {"Li": 5.44, "Na": 1.81}, "method": "Learned potentials made this structure. NEP89 quenched the two films, and PET-MAD relaxed them, and then, with every mass set to 25 u, melted the middle of the stack at 5000 K, held it at 3200 K for 4.5 ps, cooled it to 1400 K in 9 ps and then to 100 K, and relaxed it. r²SCAN at 500 eV (PAW, Γ point, dipole correction) then relaxed it for up to 12 steps, towards 0.12 eV/Å. Atoms tagged 0 stayed where the potentials put them, and those tagged 2 moved as one body. The undoped stacks' and crystalline oxides' values were calculated beforehand in the DFT code, with the same PAW files. A threshold shift is the vacuum step of a blank, which is the same stack with a layer of HfO₂, less this stack's.", "check_against_measurements": "This method missed its check: for six elements, differences between mean shifts were 0.32 V off, where 0.25 was allowed and predicting no change gives 0.44. That supports a large change's direction, and not its size. The other quantities are unchecked. No measured shift was compared for Li. No measured shift was compared for Na.", "limits": "There is no silicon channel, gate metal or fixed charge, and the layer was put at the interface by hand. The potentials have no explicit long-range electrostatics. PET-MAD's energies favour large dipoles more than r²SCAN's do, so it probably exaggerates differences between layers. The slab's free faces can set its gap. The melt's height is fixed by an assumed volume for each oxide, which the added thickness mostly repeats.", "note": "This is one small glass. Its step scatters from glass to glass by 0.6 to 1.2 V, depending on the layer, so only the mean of many is a prediction. A state's shares are as the DFT code divides it among the atoms, and another division would give other shares.", "zero_of_the_shifts": "The blank only adds HfO₂ to HfO₂, which should shift nothing, yet its vacuum step lies 0.26 ± 0.05 V from that of the stack with no layer, for an unknown cause. So the zero of these shifts is unsure by about that much, and those from the blank were mostly more negative than the measured ones.", "threshold_shift_of_all_cells_V": {"mean": -1.028, "standard_error": 0.078, "cells": 127, "mean_from_the_stack_with_no_layer": -0.762}, "r2SCAN": {"vacuum_step_hafnia_less_silica_eV": -0.243, "slab_gap_eV": 3.51, "highest_filled_state_shares": {"O": 0.93, "Si": 0.06, "Hf": 0.0, "Na": 0.01, "Li": 0.0}, "lowest_empty_state_shares": {"O": 0.42, "Si": 0.0, "Hf": 0.57, "Na": 0.0, "Li": 0.0}, "threshold_shift_V": -1.548, "largest_force_left_eV_per_angstrom": 0.089, "dopants": {"Li": {"effective_coordination_number": 3.01, "oxygen_bond_angstrom": 1.955, "share_of_its_oxygens_on_Si": 0.65, "share_of_its_oxygens_on_Hf": 0.47}, "Na": {"effective_coordination_number": 3.51, "oxygen_bond_angstrom": 2.286, "share_of_its_oxygens_on_Si": 1.0, "share_of_its_oxygens_on_Hf": 0.33}}, "Si_O_Si_bridges": 42, "oxygens_on_one_Si": 12, "O_O_bonds": 0}, "structure_from_the_learned_potentials": {"cell_angstrom": [10.5, 10.5, 28.0], "elements": "O O Si O Si O Si O O O O Si O Si O O Si O O O O O O Si O O O O Si O O O Si Si Si O O Si O O Si O Si O O Si Si O O Si O Si Si O Si Si O O O O O O O O O O O Si O O Si Si Hf O O Hf O Hf Hf O O O O O O Hf O Hf O O O O O Hf Hf O Hf Hf O O Hf Hf O O Hf Hf Hf O O Hf O Hf O O O O O O Hf Hf O O O Hf O Hf O O O O O O O O O O O O Hf O O O Hf Hf Na Li O Li Na O O Li O Li Li Li", "tags": "111000110001001010101111110011110111101001001100010100001011100110110101222222112212222211212222122111211211212111222212121211211121111121121121111111111111", "positions_angstrom": [[0.033, 2.722, 11.588], [3.536, 5.564, 10.096], [0.694, 7.201, 11.626], [10.055, 2.446, 9.229], [4.059, 4.326, 6.279], [10.076, 6.903, 8.07], [3.374, 6.165, 11.623], [7.851, 1.67, 12.578], [9.13, 8.247, 6.192], [6.52, 6.773, 8.034], [8.006, 0.011, 6.124], [4.455, 8.884, 10.89], [5.602, 4.932, 6.213], [1.937, 6.441, 5.971], [1.107, 7.541, 10.058], [5.473, 0.71, 6.861], [6.136, 5.166, 12.289], [7.048, 4.171, 8.266], [7.157, 6.397, 12.637], [9.766, 10.467, 7.977], [9.15, 0.584, 10.601], [5.34, 7.952, 9.838], [3.932, 1.478, 10.885], [3.11, 0.753, 9.769], [6.322, 5.105, 10.685], [9.684, 6.587, 11.709], [3.003, 5.303, 5.433], [2.064, 6.485, 7.596], [7.2, 2.533, 13.815], [7.428, 2.754, 10.443], [1.504, 0.963, 10.11], [8.096, 8.592, 18.186], [3.913, 1.186, 6.705], [8.204, 7.37, 11.782], [6.502, 3.764, 9.746], [5.328, 9.694, 11.912], [1.771, 5.964, 12.015], [9.46, 9.825, 6.487], [8.429, 2.917, 14.769], [7.665, 1.368, 8.318], [1.809, 9.397, 6.228], [7.913, 7.641, 10.17], [6.841, 5.403, 7.21], [6.835, 9.361, 8.237], [8.167, 8.725, 12.569], [0.854, 2.433, 10.162], [6.793, 7.977, 9.092], [0.389, 10.054, 5.703], [3.007, 0.001, 5.996], [2.512, 10.384, 15.778], [3.948, 2.685, 5.986], [3.485, 4.09, 9.335], [1.074, 7.456, 8.431], [0.328, 6.162, 5.666], [9.141, 1.09, 8.993], [9.542, 6.713, 6.544], [0.702, 8.404, 12.738], [3.537, 4.511, 7.759], [4.9, 3.37, 9.511], [10.099, 0.95, 13.314], [2.019, 3.53, 9.813], [3.166, 1.264, 8.151], [1.465, 8.93, 7.791], [3.483, 9.655, 9.82], [4.528, 5.505, 12.552], [2.218, 7.992, 5.466], [4.558, 1.89, 16.817], [9.357, 1.527, 11.958], [8.254, 5.712, 6.43], [3.52, 7.758, 11.619], [6.946, 0.243, 7.367], [0.631, 8.242, 14.447], [9.904, 8.744, 22.13], [2.9, 2.247, 20.561], [8.149, 4.651, 22.557], [8.153, 0.837, 21.041], [9.898, 2.249, 20.558], [4.651, 0.837, 21.045], [2.902, 5.253, 18.28], [8.14, 6.036, 18.866], [2.901, 7.495, 20.545], [1.152, 9.889, 22.562], [8.29, 3.186, 18.55], [8.155, 9.893, 22.562], [9.902, 4.967, 20.742], [6.403, 8.746, 22.134], [6.401, 10.222, 20.752], [1.154, 6.082, 21.025], [9.801, 6.112, 16.765], [6.451, 3.874, 13.206], [4.649, 9.892, 22.567], [7.012, 6.453, 16.549], [9.907, 7.495, 20.542], [2.903, 3.5, 22.143], [6.402, 3.503, 22.138], [8.15, 2.207, 22.514], [3.021, 1.929, 18.338], [9.9, 3.501, 22.14], [9.904, 10.221, 20.746], [6.406, 3.87, 16.906], [6.471, 7.365, 18.194], [5.687, 0.301, 16.041], [4.653, 2.205, 22.518], [0.867, 6.676, 14.616], [8.841, 9.807, 16.725], [1.152, 0.836, 21.04], [10.274, 2.484, 18.372], [10.076, 3.653, 16.639], [1.152, 7.446, 22.5], [0.882, 5.104, 15.787], [1.152, 4.645, 22.558], [10.351, 2.118, 15.046], [1.687, 1.27, 15.567], [4.634, 6.425, 18.906], [6.402, 4.968, 20.737], [8.155, 7.453, 22.496], [6.397, 2.248, 20.558], [2.904, 4.965, 20.744], [3.395, 8.534, 18.422], [8.153, 6.086, 21.023], [0.709, 3.785, 14.314], [4.654, 4.649, 22.558], [10.497, 8.933, 17.56], [2.902, 8.744, 22.132], [1.078, 6.138, 18.969], [8.168, 4.742, 17.173], [1.148, 2.202, 22.515], [4.21, 3.653, 18.576], [2.694, 7.197, 17.36], [3.972, 10.348, 15.073], [6.404, 7.498, 20.544], [5.196, 8.856, 17.659], [2.748, 4.76, 16.353], [1.793, 9.137, 15.055], [1.143, 1.084, 18.971], [6.102, 1.525, 14.445], [4.656, 7.452, 22.496], [7.186, 9.52, 15.47], [6.127, 2.464, 18.31], [2.902, 10.22, 20.749], [9.733, 1.13, 16.821], [4.656, 0.995, 19.071], [4.652, 6.084, 21.023], [9.932, 7.306, 18.382], [3.976, 0.873, 13.04], [9.511, 9.65, 13.252], [7.04, 0.839, 17.505], [4.337, 6.701, 8.757], [6.196, 1.047, 10.914], [2.763, 10.202, 17.403], [9.714, 8.852, 14.973], [0.557, 4.371, 12.583], [1.556, 3.51, 18.387], [6.698, 9.638, 13.195], [4.586, 3.746, 16.254], [7.556, 7.641, 15.059]]}, "structure_after_r2SCAN": {"cell_angstrom": [10.5, 10.5, 28.0], "elements": "O O Si O Si O Si O O O O Si O Si O O Si O O O O O O Si O O O O Si O O O Si Si Si O O Si O O Si O Si O O Si Si O O Si O Si Si O Si Si O O O O O O O O O O O Si O O Si Si Hf O O Hf O Hf Hf O O O O O O Hf O Hf O O O O O Hf Hf O Hf Hf O O Hf Hf O O Hf Hf Hf O O Hf O Hf O O O O O O Hf Hf O O O Hf O Hf O O O O O O O O O O O O Hf O O O Hf Hf Na Li O Li Na O O Li O Li Li Li", "tags": "111000110001001010101111110011110111101001001100010100001011100110110101222222112212222211212222122111211211212111222212121211211121111121121121111111111111", "positions_angstrom": [[0.135, 2.682, 11.554], [3.614, 5.557, 10.077], [0.748, 7.104, 11.554], [10.055, 2.446, 9.229], [4.059, 4.326, 6.279], [10.076, 6.903, 8.07], [3.446, 6.137, 11.611], [8.088, 1.883, 12.592], [9.13, 8.247, 6.192], [6.52, 6.773, 8.034], [8.006, 0.011, 6.124], [4.498, 8.875, 10.904], [5.602, 4.932, 6.213], [1.937, 6.441, 5.971], [1.164, 7.518, 10.029], [5.473, 0.71, 6.861], [6.194, 5.115, 12.324], [7.048, 4.171, 8.266], [7.235, 6.349, 12.619], [9.766, 10.467, 7.977], [9.184, 0.566, 10.59], [5.348, 7.935, 9.83], [3.972, 1.47, 10.879], [3.143, 0.737, 9.77], [6.358, 5.042, 10.717], [9.733, 6.5, 11.631], [3.003, 5.303, 5.433], [2.064, 6.485, 7.596], [7.37, 2.552, 13.899], [7.431, 2.699, 10.398], [1.534, 0.939, 10.068], [8.355, 8.319, 17.914], [3.913, 1.186, 6.705], [8.264, 7.306, 11.725], [6.51, 3.734, 9.741], [5.432, 9.676, 11.876], [1.832, 5.88, 11.91], [9.46, 9.825, 6.487], [8.608, 3.078, 14.834], [7.665, 1.368, 8.318], [1.809, 9.397, 6.228], [7.938, 7.604, 10.129], [6.841, 5.403, 7.21], [6.835, 9.361, 8.237], [8.261, 8.66, 12.51], [0.897, 2.411, 10.111], [6.793, 7.977, 9.092], [0.389, 10.054, 5.703], [3.007, 0.001, 5.996], [2.83, 10.192, 15.541], [3.948, 2.685, 5.986], [3.517, 4.087, 9.326], [1.074, 7.456, 8.431], [0.328, 6.162, 5.666], [9.141, 1.09, 8.993], [9.542, 6.713, 6.544], [0.797, 8.324, 12.616], [3.537, 4.511, 7.759], [4.916, 3.342, 9.486], [10.245, 0.815, 13.225], [2.049, 3.52, 9.776], [3.166, 1.264, 8.151], [1.465, 8.93, 7.791], [3.518, 9.644, 9.836], [4.576, 5.454, 12.553], [2.218, 7.992, 5.466], [4.848, 1.67, 16.573], [9.491, 1.497, 11.936], [8.254, 5.712, 6.43], [3.584, 7.73, 11.636], [6.946, 0.243, 7.367], [0.827, 8.091, 14.301], [10.219, 8.448, 21.817], [3.215, 1.951, 20.248], [8.464, 4.355, 22.244], [8.468, 0.541, 20.728], [10.213, 1.953, 20.245], [4.966, 0.541, 20.732], [3.233, 4.95, 18.019], [8.436, 5.773, 18.551], [3.216, 7.199, 20.232], [1.467, 9.593, 22.249], [8.605, 2.953, 18.169], [8.47, 9.597, 22.25], [10.217, 4.672, 20.429], [6.718, 8.45, 21.821], [6.716, 9.926, 20.439], [1.469, 5.786, 20.712], [10.091, 5.851, 16.441], [6.501, 3.852, 13.29], [4.964, 9.596, 22.254], [7.371, 6.196, 16.174], [10.222, 7.199, 20.229], [3.218, 3.204, 21.83], [6.716, 3.208, 21.825], [8.465, 1.911, 22.201], [3.339, 1.669, 18.073], [10.215, 3.205, 21.827], [10.218, 9.926, 20.433], [6.616, 3.698, 16.672], [6.816, 7.012, 17.851], [5.882, -0.086, 16.06], [4.968, 1.909, 22.205], [1.2, 6.551, 14.418], [9.067, 9.608, 16.524], [1.467, 0.54, 20.727], [10.61, 2.254, 18.132], [10.56, 3.415, 16.418], [1.467, 7.15, 22.187], [1.248, 4.944, 15.552], [1.467, 4.349, 22.245], [10.741, 1.953, 14.899], [2.055, 1.136, 15.376], [4.936, 6.19, 18.58], [6.717, 4.672, 20.424], [8.47, 7.157, 22.183], [6.712, 1.952, 20.245], [3.219, 4.669, 20.431], [3.719, 8.2, 18.134], [8.468, 5.79, 20.71], [1.005, 3.639, 14.084], [4.968, 4.353, 22.246], [10.742, 8.693, 17.31], [3.217, 8.448, 21.82], [1.386, 5.86, 18.644], [8.471, 4.392, 16.671], [1.463, 1.906, 22.202], [4.553, 3.385, 18.382], [2.974, 6.928, 17.037], [4.268, 10.112, 14.815], [6.719, 7.202, 20.231], [5.518, 8.579, 17.32], [3.096, 4.449, 16.106], [1.96, 9.054, 14.838], [1.448, 0.808, 18.656], [6.401, 1.395, 14.438], [4.971, 7.156, 22.183], [7.407, 9.352, 15.254], [6.438, 2.271, 18.057], [3.217, 9.924, 20.436], [10.034, 0.921, 16.556], [4.988, 0.686, 18.756], [4.968, 5.788, 20.71], [10.199, 7.021, 18.075], [4.327, 1.003, 13.058], [9.69, 9.51, 13.113], [7.365, 0.577, 17.334], [4.337, 6.716, 8.725], [6.285, 0.998, 10.924], [3.126, 9.935, 17.14], [9.875, 8.607, 14.804], [0.683, 4.317, 12.44], [1.912, 3.25, 18.194], [6.799, 9.564, 13.242], [4.876, 3.465, 15.901], [7.895, 7.506, 14.715]]}, "run_times": ["melt and quench of 2 cells with the learned potential PET-MAD, 64 runs (156 atoms): 2,222 to 4,991 s each on 4 vCPUs (AMD EPYC, Intel Xeon).", "r²SCAN relaxation, 127 runs (156 atoms): 95 to 758 s each on 16 vCPUs (AMD EPYC, Intel Xeon).", "HSE06 single point, 4 runs (156 atoms): 324 to 595 s each on 16 vCPUs (AMD EPYC, Intel Xeon)."]}